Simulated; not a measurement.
{"formula": "SrSn(AsO4)2", "space_group": "P-3", "property": "refractive index and optical absorption", "method": {"name": "r²SCAN by independent particles, moved to HSE06's gap, without excitons, local fields, phonons or spin–orbit coupling", "program": "dft", "known_error": "In our tests on 54 crystals with direct gaps over 1.2 eV, it missed the refractive index measured below the gap by 3% on average, while Abbe numbers were about a quarter too high, and absorption near the edge was often only half the measured."}, "notes": ["The remaining notes are on the crystal's structure and ground state.", "The gap in r²SCAN is typically 20 to 30% too narrow, by our tests."], "values": {"refractive_index_at_long_wavelengths": 1.76, "electronic_permittivity": 3.11, "refractive_index_at_589_nm": 1.79, "refractive_index_at_589_nm_by_polarisation": {"across c": 1.78, "along c": 1.8}, "birefringence_at_long_wavelengths": 0.026, "birefringence_at_589_nm": 0.027, "abbe_number": 47, "onset_of_direct_absorption_at_1_per_μm_eV": 4.94, "onset_above_band_gap_eV": 0.36, "onset_of_direct_absorption_at_10_per_μm_eV": 5.99, "direct_absorption_at_589_nm_per_μm": 0, "efficiency_of_an_ideal_solar_cell_0.5_μm_thick_by_direct_absorption_percent": 0.0}, "structure": {"cell": {"a": 5.056, "c": 7.493}, "sites": [["Sr", "1a", 0, 0, 0], ["Sn", "1b", 0, 0, 0.5], ["As", "2d", "1/3", "2/3", 0.2568], ["O", "2d", "1/3", "2/3", 0.0361], ["O", "6g", 0.0376, 0.3284, 0.3271]], "relaxed_in": "r²SCAN", "starting_structure": "a calculated one from the Alexandria database"}, "ground_state": {"method": "r²SCAN", "program": "dft", "energy_above_hull_meV_per_atom": 56, "magnetic_order": "none"}, "notes_on_the_results": {"notes": ["Every transition is moved up by 1.15 eV, which makes the least direct gap 4.80 eV, as in HSE06. The band gap in HSE06 is 4.58 eV, and without phonons nothing is absorbed between the two.", "The transition across r²SCAN's least direct gap, at Γ, is weak: its Kane energy 2|p|²/m is 0.70 eV, as a mean over polarisations (1.0 across c and 0.00 along c). That is summed over the 2 transitions within about 0.03 eV of the lowest. The first transition at that point whose mean Kane energy is 1 eV or more lies 0.87 eV higher.", "Some polarisation reaches 1 per μm at 4.85 eV, and at 5.53 eV all of them do, a spread of 0.68 eV. By axis, it is first reached at 4.85 eV across c and 5.53 eV along c.", "Up to 12 eV, the mean ε₂, smoothed by 0.1 eV, has peaks of 2.6 at 7.5 eV and 3.1 at 9.1 eV.", "The onsets share the error of HSE06's gap. In our tests on crystals other than halides to which it gave 4 to 6 eV, HSE06 missed 14 measured band gaps by 0.4 eV on average, nearly always too narrow, and 28 edges of absorption by as much, either way."]}, "run_times": {"this_property": ["HSE06 single point with band energies (12 atoms, 36 k-points, bands at 3 k-points): 13 s on 16 vCPUs (AMD EPYC).", "r²SCAN single point with independent-particle optics (12 atoms, 150 k-points, 75-point k-mesh for the optics, 93 bands, k·p interpolation between the k-points): 31 s on 4 vCPUs (Intel Xeon).", "r²SCAN single point with independent-particle optics (12 atoms, 150 k-points, 1 k-point for the optics, 27 empty bands): 13 s on 4 vCPUs (Intel Xeon).", "Together these used 6.4 vCPU-minutes."]}}